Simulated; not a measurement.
{"formula": "Ba3SnAs3", "space_group": "Pnma", "property": "electric field gradients and quadrupole couplings", "method": {"name": "r²SCAN+rVV10", "program": "dft", "known_error": "In our tests on 74 crystals, 83 quadrupole couplings of various elements lay typically 10% from the measured ones, and within 25% four times in five, though small ones can be far off."}, "notes": ["The gradients are for atoms at rest. Vzz is the tensor's principal value of largest size. A coupling is the size of eQVzz/h, for the isotope's tabulated quadrupole moment Q (Stone, IAEA, INDC(NDS)-0833, 2021). A site's number counts its element's sites in the structure's order.", "Spin–orbit coupling is left out, which can move the gradients at and beside Sn. In our tests it moved some heavy elements' by next to nothing, and Bi's in Bi₂Se₃ by over half."], "caution": "Some of these results are doubtful; see the notes after them.", "values": {"sites": {"Ba1": {"Vzz_1e21_V_per_m2": 3.39, "asymmetry": 0.48, "isotope": "137Ba", "quadrupole_coupling_size_MHz": 19.3, "highest_NQR_line_MHz": 10.0}, "Ba2": {"Vzz_1e21_V_per_m2": 8.35, "asymmetry": 0.63, "isotope": "137Ba", "quadrupole_coupling_size_MHz": 47.7, "highest_NQR_line_MHz": 25.3}, "Ba3": {"Vzz_1e21_V_per_m2": 5.43, "asymmetry": 0.04, "isotope": "137Ba", "quadrupole_coupling_size_MHz": 31.0, "highest_NQR_line_MHz": 15.5}, "Sn": {"Vzz_1e21_V_per_m2": -9.12, "asymmetry": 0.33}, "As1": {"Vzz_1e21_V_per_m2": 24.2, "asymmetry": 0.55, "Vzz_axis": "along b", "isotope": "75As", "quadrupole_coupling_size_MHz": 182, "highest_NQR_line_MHz": 95.3}, "As2": {"Vzz_1e21_V_per_m2": 20.8, "asymmetry": 0.13, "Vzz_axis": "towards a neighbouring Sn", "isotope": "75As", "quadrupole_coupling_size_MHz": 156, "highest_NQR_line_MHz": 78.3}, "As3": {"Vzz_1e21_V_per_m2": 19.4, "asymmetry": 0.03, "Vzz_axis": "towards a neighbouring Sn", "isotope": "75As", "quadrupole_coupling_size_MHz": 146, "highest_NQR_line_MHz": 73.0}}}, "structure": {"cell": {"a": 13.445, "b": 4.976, "c": 14.046}, "sites": [["Ba", "4c", 0.0763, 0.25, 0.1081], ["Ba", "4c", 0.2815, 0.25, 0.2953], ["Ba", "4c", 0.3597, 0.25, 0.9923], ["Sn", "4c", 0.0499, 0.25, 0.6933], ["As", "4c", 0.0301, 0.25, 0.3437], ["As", "4c", 0.0911, 0.25, 0.8809], ["As", "4c", 0.2385, 0.25, 0.6215]], "relaxed_in": "r²SCAN+rVV10", "starting_structure": "a calculated one from the Alexandria database"}, "ground_state": {"method": "r²SCAN+rVV10", "program": "dft", "energy_above_hull_meV_per_atom": 24, "magnetic_order": "none"}, "notes_on_the_results": {"notes": ["By Löwdin's projections, As1's p orbital along the axis of Vzz holds 1.03 electrons, and the two across it 1.40 each on average; As2's p orbital along the axis of Vzz holds 1.09 electrons, and the two across it 1.42 each on average; As3's p orbital along the axis of Vzz holds 1.09 electrons, and the two across it 1.41 each on average. These counts move charge from anions to cations, so they compare only between sites with like neighbours, and to about 0.03 electron. In our tests such counts followed large changes of a gradient, but not always those of about 10%.", "At Ba1, Ba2, Ba3 and Sn, a coarser mesh of k-points may change the gradient by up to a quarter, or by 0.04 × 10²¹ V/m² where it is small.", "The remaining notes are on the crystal's structure and ground state.", "The crystal lies 24 meV per atom above another structure of this formula, one built by analogy in space group P2_1/c."]}, "run_times": {"this_property": ["r²SCAN+rVV10 single point with electric field gradients, 2 runs (28 atoms): 52 s (108 k-points) and 74 s (81 k-points) on 16 vCPUs (Intel Xeon).", "r²SCAN+rVV10 single point (28 atoms, 96 k-points): 93 s on 16 vCPUs (Intel Xeon).", "Together these used 58 vCPU-minutes."]}}